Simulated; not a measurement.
{"formula": "BaTeS3", "space_group": "Pnma", "property": "point defect", "of": {"defect": "Te on Ba's site"}, "method": {"name": "r²SCAN+rVV10 supercell at one k-point, searched from several starting structures in PBEsol, corrected for its size, and set against HSE06's band edges", "program": "VASP 6.6.1, with our DFT code for the band edges and the permittivity, and pydefect 0.10.1 for the correction"}, "notes": ["Charges from +4 to −4 were calculated, in a supercell of 60 atoms whose images lie 10.2 Å apart. There, at one mean-value k-point, away from Γ, VASP relaxed 34 defect structures with PBEsol, and then, with r²SCAN+rVV10, the best at each charge that the defect held. A relaxation stops, often at its first step in the second functional, once it is predicted to gain under 4 meV more in the first or 8 meV in the second, and that gain is counted. One that runs out of steps may have up to 50 meV left. The size correction (after Kumagai and Oba) uses a static permittivity of 11.0 to 17.4 by axis.", "Only the nearest neighbours are listed, so longer bonds may be left out.", "The remaining notes are on the crystal's structure and ground state.", "The gap in r²SCAN+rVV10 is typically 20 to 30% too narrow, by our tests."], "caution": "Some of these results are doubtful; see the notes after them.", "structure": {"cell": {"a": 7.435, "b": 6.912, "c": 10.981}, "sites": [["Ba", "4c", 0.245, 0.25, 0.0869], ["Te", "4c", 0.4767, 0.25, 0.7552], ["S", "4c", 0.1309, 0.25, 0.5556], ["S", "8d", 0.1232, 0.514, 0.8416]], "relaxed_in": "r²SCAN+rVV10", "starting_structure": "a calculated one from the Materials Project"}, "values": {"stable_charges": null, "transition_levels": null, "formation_energy_with_fermi_level_at_valence_band_top_eV": null, "formation_energy_with_fermi_level_in_mid_gap_eV": null}, "ground_state": {"method": "r²SCAN+rVV10", "program": "our DFT code", "energy_above_hull_meV_per_atom": 0, "magnetic_order": "none"}, "notes_on_the_results": {"notes": ["The band edges are HSE06's, by our DFT code, 2.7 eV apart. Aligned by the mean electrostatic potential, HSE06's valence-band top lies 0.33 eV below r²SCAN+rVV10's, and its conduction-band bottom 0.25 eV above r²SCAN+rVV10's, whose gap is 2.11 eV with the supercell's settings. These values leave out spin–orbit coupling, which narrows the ground state's gap by 0.03 eV. Unless it is said below, a deep level stays put while those edges move, so its depth changes by that edge's shift.", "The defect's levels aren't settled, since at a charge of −4 the whole cell rearranged. Started from the same rearrangement, the perfect supercell gains nothing that matters in PBEsol, so the rearrangement is the defect's own, and reaches too far for this cell.", "The study goes on without counting those runs of the defect, so none of the numbers below is settled. As the Fermi level rises through the gap, the defect's charge goes from +2 to 0, then −2, then −4. (+2/0) lies 0.70 eV above the valence-band top and 1.98 eV below the conduction-band bottom. It takes more than one electron at once (negative U), and there the charge +1 lies 0.14 eV higher. (0/−2) lies 1.65 eV above the valence-band top and 1.03 eV below the conduction-band bottom. It takes more than one electron at once, but there the charge −1 lies 0.05 eV higher, so near that a negative U isn't shown. (−2/−4) lies 2.46 eV above the valence-band top and 0.22 eV below the conduction-band bottom. It takes more than one electron at once (negative U), and there the charge −3 lies 0.12 eV higher.", "At a charge of +2, it has 5 S at 2.38 to 2.90 Å, where Ba had 9 S at 3.27 to 3.59 Å (of which 4 S are now 4.01 to 4.70 Å away), and lies 1.1 Å off the site. At a charge of 0, it has 4 S at 2.55 to 3.08 Å, where Ba had 9 S at 3.27 to 3.59 Å (of which 5 S are now 4.10 to 4.94 Å away), and lies 1.4 Å off the site. At a charge of −2, it has 4 S at 2.43 to 3.30 Å and 1 Te at 2.94 Å, where Ba had 9 S at 3.27 to 3.59 Å (of which 5 S are now 3.86 to 4.94 Å away), and lies 1.8 Å off the site. At a charge of −4, it has 3 S at 2.53 to 3.25 Å and 1 Te at 2.85 Å, where Ba had 9 S at 3.27 to 3.59 Å (of which 6 S are now 4.09 to 4.63 Å away), and lies 1.5 Å off the site, and one S atom has moved 1.3 Å away from the defect's site.", "Formation energy, not settled: 1.14 eV with the Fermi level in mid-gap (−0.26 eV at the valence-band top and −1.35 eV at the conduction-band bottom), under the conditions of growth that favour the defect most, with chemical potentials, counted from the elements at 0 K, of 0.00 eV for Te and −5.45 eV for Ba, in equilibrium with elemental S and elemental Te. Under the conditions that favour it least, it costs 0.91 eV more. Where the energy is below zero, the defect would form until it had moved the Fermi level.", "At a charge of −2 the defect can capture a hole from the valence-band top, which frees 1.60 eV. Its luminescence isn't settled, since its levels aren't, so these numbers are only for information. The atoms then move, by 5.0 amu^½ Å in mass-weighted distance, and give 0.45 eV to phonons, so the emission peaks at 1.15 eV. Of that relaxation, 0.10 eV is the correction for the cell's size, mostly for the ions' polarisation beyond it. The motion and its forces are only those within the cell. By the forces that set off that motion, the phonons' mean energy is 21 meV, and so the Huang–Rhys factor is 22. That makes the band 0.23 eV wide at half its height in the cold, and 0.37 eV at 300 K. The two states' parabolas cross 0.74 eV up, which is the classical barrier to capture without light. Any error in HSE06's gap passes into these energies. This capture is at the level (−1/−2), 1.60 eV above the valence-band top and 1.08 eV below the conduction-band bottom. That isn't among the levels above, since the state at a charge of −1 misses being stable by 0.05 eV where it comes nearest. In that state, with one unpaired electron and 66% of the atoms' spin on one Te and one S, it has 4 S at 2.48 to 3.33 Å, where Ba had 9 S at 3.27 to 3.59 Å (of which 5 S are now 3.97 to 4.80 Å away), and lies 1.6 Å off the site.", "At a charge of −4 at least one starting structure didn't settle, or rearranged the whole cell, and is left out. That near the conduction-band bottom, and at so high a charge, (−2/−4) may not lie in the gap at all, given the error of the correction for the cell's size.", "These further numbers aren't settled. Another state at a charge of −4 isn't counted, since the whole cell rearranged. If it is counted, then by r²SCAN+rVV10's own states, at +2, +1, 0, −1, −2, −3 and −4, (−2/−4) lies 0.26 eV below the conduction-band bottom."], "on_the_method": {"known_error": "This sort of defect wasn't checked systematically, but donors' levels deeper than 0.1 eV were 0.4 eV from measured ones on average, and anion vacancies' 0.6 eV; formation energies were 0.5 eV off for Schottky and Frenkel pairs, nearly all in halides, and a like calculation of neutral oxygen vacancies was 0.8 eV off."}}, "run_times": {"this_property": ["Our DFT code, r²SCAN single point, 2 runs (20 atoms): 11 s (24 k-points) and 19 s (72 k-points) on 4 vCPUs (AMD EPYC).", "Our DFT code, r²SCAN single point with band energies, 2 runs (20 atoms, 24 k-points): 7 s (bands at 16 k-points) and 10 s (bands at 44 k-points) on 16 vCPUs (AMD EPYC).", "Our DFT code, r²SCAN single point with band energies (20 atoms, 24 k-points, bands at 14 k-points): 16 s on 4 vCPUs (AMD EPYC).", "Our DFT code, HSE06 single point with band energies (20 atoms, 24 k-points, bands at 3 k-points): 2.4 min on 32 vCPUs (AMD EPYC).", "Our DFT code, r²SCAN single point with band energies (20 atoms, 54 k-points, bands at 4 k-points): 27 s on 4 vCPUs (AMD EPYC).", "Our DFT code, r²SCAN DFPT Γ-point phonons, permittivity and Born charges with their ground state (20 atoms, 36 k-points, 75-point k-mesh for the density and further k-points of its own for the field's response): 2.1 min on 16 vCPUs (AMD EPYC).", "Our DFT code, r²SCAN DFPT Γ-point phonons with their ground state (20 atoms, 96 k-points): 2.2 min on 16 vCPUs (AMD EPYC).", "pydefect, finite-size charge corrections, 38 runs: 2 to 3 s each on 4 vCPUs, summing to 84 s.", "Its runs, timed or not, include those on the perfect crystal, and any on an element, but not those behind its hull of competing phases."]}}